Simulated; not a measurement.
{"formula": "CuNb2O6", "space_group": "Pbcn", "property": "altermagnetism and spin splitting", "method": {"name": "r²SCAN", "program": "dft", "known_error": "Its classing of a given order agreed with a second analysis for all 137 antiferromagnets in our tests, so it is as sure as the calculated order and structure."}, "notes": ["The remaining notes are on the crystal's structure and ground state.", "r²SCAN can choose the wrong magnetic order, or give one to a crystal that really has none."], "caution": "The crystal's structure or ground state is in some doubt; see the notes after the results.", "structure": {"cell": {"a": 14.133, "b": 5.605, "c": 5.138}, "sites": [["Cu", "4c", 0, 0.1694, 0.25], ["Nb", "8d", 0.1594, 0.3151, 0.7106], ["O", "8d", 0.0843, 0.09, 0.8449], ["O", "8d", 0.0919, 0.399, 0.3918], ["O", "8d", 0.2408, 0.3687, 0.0366]], "relaxed_in": "r²SCAN", "starting_structure": "a measured one from the Crystallography Open Database"}, "values": {"is_altermagnet": false, "largest_spin_moment_within_a_sphere_μB": 0.69, "best_other_order_less_best_altermagnet_meV_per_magnetic_atom": -4.7}, "ground_state": {"method": "r²SCAN", "program": "dft", "energy_above_hull_meV_per_atom": 6, "magnetic_order": "antiferromagnetic"}, "notes_on_the_results": {"notes": ["In the calculated order, spins are opposed in all of the Cu–Cu pairs at 3.19 Å and in all at 4.51 Å. The real crystal's pattern can be another.", "It isn't an altermagnet, since an inversion takes one spin's atoms to the other's, which makes the two spins' bands the same at every k-point. Of the orders that were searched, the best altermagnet lies 4.7 meV per Cu higher. That compares the best order of each sort on the structure and k-points of the search's rougher runs, and so leaves out what each gains by relaxing.", "The remaining notes are on the crystal's structure and ground state.", "Without a U, the gap in r²SCAN of a compound with moments on an open d shell can be several times too narrow."]}}